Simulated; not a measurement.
{"formula": "Sr10Al4Si6O", "space_group": "Immm", "property": "band gap", "method": {"name": "HSE06, without phonons or spin–orbit coupling", "program": "dft", "known_error": "In our tests HSE06 closed several narrow gaps, of up to 0.3 eV, and an optical one of 0.75 eV. A zero can also be false where the real crystal has a lower symmetry."}, "notes": ["The calculation keeps the crystal's symmetry, so it could miss a gap that needs orbitals or charges to order, or atoms to pair."], "values": {"band_gap_eV": 0.0}, "structure": {"cell": {"a": 4.827, "b": 13.344, "c": 18.454}, "sites": [["Sr", "2a", 0, 0, 0], ["Sr", "2c", 0.5, 0.5, 0], ["Sr", "4g", 0, 0.3137, 0], ["Sr", "4j", 0.5, 0, 0.3451], ["Sr", "8l", 0, 0.1622, 0.1936], ["Al", "8l", 0, 0.3427, 0.4293], ["Si", "4j", 0.5, 0, 0.1456], ["Si", "8l", 0, 0.179, 0.3687], ["O", "2d", 0.5, 0, 0.5]], "relaxed_in": "r²SCAN", "starting_structure": "a calculated one from the Materials Project"}, "ground_state": {"method": "r²SCAN", "program": "dft", "energy_above_hull_meV_per_atom": 11, "band_gap_eV": 0.0, "magnetic_order": "none"}, "run_times": {"this_property": ["HSE06 single point with band energies (21 atoms, 24 k-points, bands at 3 k-points): 1.8 min on 32 vCPUs (Intel Xeon)."]}}